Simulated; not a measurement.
{"formula": "Y8CuSe7", "space_group": "Fm-3m", "property": "relaxed structure and formation energy", "method": {"name": "r²SCAN", "program": "dft", "known_error": "On compounds other than oxides and halides in our tests, it missed measured formation enthalpies by 0.06 eV per atom and volumes by 1.6% on average. Its competing phases and elements may have used any of our builds. Put on one zero, their energies agreed within 0.13 meV per atom in nine of ten, but about one magnetic run in fifty ended in another state."}, "notes": ["A learned potential took the relaxation's first steps, and DFT finished it. No distortion of lower symmetry was looked for, except any that an order of spins or orbitals brings, so the crystal may be unstable against one.", "The hull is built from a list of measured and predicted phases of these elements, in the same method. Most of those were relaxed by a learned potential and then loosely by DFT, which in a few left the potential's cell as it was.", "In our tests the cohesive energies of 22 transition metals missed by 0.4 eV per atom on average, and a compound carries its elements' errors in proportion.", "The states at the Fermi level are averaged over about 0.1 eV.", "A label such as Y1 counts that element's sites, in the structure's order.", "The formation energy is relative to hcp Y (ferromagnetic in r²SCAN, unlike the real metal; the moments lower that metal by about 40 meV per Y atom), fcc Cu and trigonal Se.", "Our list of phases has no other structure of this formula, so none was compared."], "values": {"formation_energy_eV_per_atom": -1.822, "energy_above_hull_meV_per_atom": 4, "cohesive_energy_eV_per_atom": 5.23, "band_gap_eV": 0.0, "states_at_fermi_level_per_eV_per_atom": 0.55, "unenhanced_sommerfeld_coefficient_mJ_per_K2_per_mol_of_atoms": 1.3, "density_g_per_cm3": 5.73, "volume_Å3_per_atom": 24.05, "magnetic_order": "none", "dimensions_of_bonding": 3, "is_polar": false, "nearest_neighbours_Å": {"Y–Cu": 2.74, "Y–Se": 2.89}, "neighbours": {"Y1": "6 Se at 2.89 Å [YSe₆ octahedron]", "Y2": "1 Cu at 2.74 Å and 5 Se (4 at 2.89 and 1 at 3.03 Å)", "Cu": "6 Y at 2.74 Å [octahedron]", "Se1": "6 Y at 3.03 Å", "Se2": "6 Y at 2.89 Å"}, "shortest_distances_of_other_pairs_Å": {"Y–Y": 3.88}, "lowest_mixture_of_other_formulas": [{"formula": "Y6CuSe5", "space_group": "C2/m", "share_of_atoms": 0.75, "formation_energy_eV_per_atom": -1.765, "structure_is_from": "Alexandria"}, {"formula": "YSe", "space_group": "Fm-3m", "share_of_atoms": 0.25, "formation_energy_eV_per_atom": -2.008, "structure_is_from": "the Materials Project"}], "energy_above_that_mixture_meV_per_atom": 4}, "structure": {"cell": {"a": 11.546}, "sites": [["Y", "8c", 0.25, 0.25, 0.25], ["Y", "24e", 0.2377, 0, 0], ["Cu", "4a", 0, 0, 0], ["Se", "4b", 0.5, 0.5, 0.5], ["Se", "24d", 0, 0.25, 0.25]], "relaxed_in": "r²SCAN", "before_relaxation": {"source": "a guess, made by putting other elements into another crystal's structure, and relaxing or resizing it with learned potentials", "space_group": "Fm-3m", "cell": {"a": 11.597}, "sites": [["Y", "8c", 0.25, 0.25, 0.25], ["Y", "24e", 0.2366, 0, 0], ["Cu", "4a", 0, 0, 0], ["Se", "4b", 0.5, 0.5, 0.5], ["Se", "24d", 0, 0.25, 0.25]]}}, "notes_on_the_results": {"notes": ["Through its 6 Se, Y1 shares edges with 12 Y, and corners with 6 Y (Y–Se–Y 180°). Through its 5 Se, Y2 shares edges with 8 Y, and corners with 9 Y (Y–Se–Y 84 to 180°). That count leaves out Cu.", "The relaxed crystal is itself among the listed phases, one built by analogy with a form of Y₈CuSe₄S₃.", "No lower state came from starting with parallel or opposed spins."]}, "run_times": {"relaxation_and_ground_state": ["The learned potential PET-MAD, first guess at the structure, which DFT may not use (16 atoms): 15 s on 4 vCPUs (AMD EPYC).", "r²SCAN single point, 7 runs (16 atoms): from 10 s (5×5×5 k-mesh, light settings) to 20 s (5×5×5 k-mesh, spin-polarised, light settings) on 4 vCPUs (AMD EPYC), summing to 1.8 min.", "r²SCAN single point, 5 runs: from 10 s (16 atoms, 5×5×5 k-mesh, spin-polarised, light settings) to 20 s (32 atoms, 64 k-points, spin-polarised, light settings) on 16 vCPUs (AMD EPYC), summing to 70 s.", "r²SCAN relaxation (16 atoms, 5×5×5 k-mesh, 5 steps): 9 s on 16 vCPUs (AMD EPYC).", "r²SCAN single point with band energies (16 atoms, 5×5×5 k-mesh, bands at 29 k-points): 10 s on 16 vCPUs (AMD EPYC).", "Together these used 32 vCPU-minutes."]}}